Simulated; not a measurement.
{"formula": "Zr5ZnBi3", "space_group": "P6_3/mcm", "property": "electric field gradients and quadrupole couplings", "method": {"name": "r²SCAN", "program": "dft", "known_error": "In our tests on 74 crystals, 83 quadrupole couplings of various elements lay typically 10% from the measured ones, and within 25% four times in five, though small ones can be far off."}, "notes": ["The gradients are for atoms at rest. Vzz is the tensor's principal value of largest size. A coupling is the size of eQVzz/h, for the isotope's tabulated quadrupole moment Q (Stone, IAEA, INDC(NDS)-0833, 2021, and for Bi arXiv:2503.19488). A site's number counts its element's sites in the structure's order. The gradients are calculated with harder PAW data than usual, which can change the gradients at elements other than Bi by about a tenth.", "Spin–orbit coupling is left out, which can move the gradients at and beside Bi. In our tests it moved some heavy elements' by next to nothing, and Bi's in Bi₂Se₃ by over half."], "caution": "Some of these results are doubtful; see the notes after them.", "values": {"sites": {"Zr1": {"Vzz_1e21_V_per_m2": -2.97, "asymmetry": 0.0, "isotope": "91Zr", "quadrupole_coupling_size_MHz": 12.6, "highest_NQR_line_MHz": 3.79}, "Zr2": {"Vzz_1e21_V_per_m2": -2.59, "asymmetry": 0.11, "isotope": "91Zr", "quadrupole_coupling_size_MHz": 11.0, "highest_NQR_line_MHz": 3.3}, "Zn": {"Vzz_1e21_V_per_m2": null}, "Bi": {"Vzz_1e21_V_per_m2": -14.1, "asymmetry": 0.58, "Vzz_axis": "at right angles to c", "isotope": "209Bi", "quadrupole_coupling_size_MHz": 143, "highest_NQR_line_MHz": 23.2}}}, "structure": {"cell": {"a": 8.81, "c": 5.925}, "sites": [["Zr", "4d", "1/3", "2/3", 0], ["Zr", "6g", 0.2638, 0, 0.25], ["Zn", "2b", 0, 0, 0], ["Bi", "6g", 0.6142, 0, 0.25]], "relaxed_in": "r²SCAN", "starting_structure": "a guess, made by putting other elements into another crystal's structure, and relaxing or resizing it with learned potentials"}, "ground_state": {"method": "r²SCAN", "program": "dft", "energy_above_hull_meV_per_atom": 0, "magnetic_order": "none"}, "notes_on_the_results": {"notes": ["In 10²¹ V/m², Vzz comes out as −0.07 (asymmetry 0.00) at Zn. That isn't given as a value, since it changes much with the k-points.", "By Löwdin's projections, Bi's p orbital along the axis of Vzz holds 1.24 electrons, and the two across it 1.20 each on average. These counts move charge from anions to cations, so they compare only between sites with like neighbours, and to about 0.03 electron. In our tests an imbalance of under 0.2 electron followed the gradient poorly.", "At Zr1 and Zr2, a coarser mesh of k-points may change the gradient by up to a quarter, or by 0.04 × 10²¹ V/m² where it is small."]}, "run_times": {"this_property": ["r²SCAN single point with electric field gradients, 2 runs (18 atoms, 800 eV cutoff): 31 s (324 k-points) and 68 s (704 k-points) on 16 vCPUs (AMD EPYC).", "r²SCAN single point (18 atoms, 324 k-points): 23 s on 16 vCPUs (AMD EPYC).", "Together these used 33 vCPU-minutes."]}}